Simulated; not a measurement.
{"material": "amorphous Ta₀.₈Mg₀.₂O₂.₂ on GaN", "family": "amorphous insulators on GaN and silicon carbide", "design": {"channel": "GaN", "host": "Ta", "guest": "Mg", "share": 0.2, "nitrogen": 0}, "what": "one cell of amorphous Ta₀.₈Mg₀.₂O₂.₂", "formula": "Mg6Ta24O66", "method": "Quenched from the melt with the learned potential PET-MAD, which also gave the vibrations, and relaxed with its cell in r²SCAN (our DFT code). The gap with vibrations is from one snapshot, so its difference from the gap at rest is noisy. A gap is at Γ. It passes over one filled level for every 20 anions, and up to as many empty ones that are spread over fewer than ten atoms. The optical permittivity is from r²SCAN in VASP.", "check_against_measurements": {"summary": "Barriers for holes were compared with 18 photoemission values from three groups, mostly of simple oxides on GaN. A change of insulator within one group's values was 0.63 eV off, against 1.03 eV for predicting no change, but among the metal oxides alone it was hardly better than predicting no change. Barriers for electrons failed the same check (1.6 eV off, no better than no change), and oxynitrides, the interface's own dipole and the other properties are unchecked.", "properties": {"barrier for holes": {"bar": "missed, with an error in a change of 0.63 eV, where 0.5 was allowed and predicting no change gives 1.03", "least_change_taken_as_resolved": "0.65 eV"}}, "failed": {"barrier for electrons": "an error in a change of 1.63 eV, against a bar of 0.50 and 1.60 for predicting no change"}}, "known_limit": "Against 12 measured cases on GaN and SiC, ten of this method's conduction edges were within about 0.8 eV, as often high as low. MgO's was about 3 eV too low, and that of an oxide of Al and Ti 1.5 eV too high. So a change in the barrier for electrons between insulators was no better than predicting none.", "caveats": ["By our own rule, a cell is partly crystallised if its cations' strongest Bragg peak is over half a perfect crystal's. Glassy ones have 0.15 to 0.4 of it, and some lie between.", "The hybrid's gaps of these glasses can miss those of real films by about 2 eV either way. Silica's is 9.9 eV against a measured 8.9 (Afanas'ev and Stesmans, 2000), and MgO's barriers on GaN are 2.3 eV for holes and 0.1 for electrons, against a measured 1.2 and 2.8 (Supardan and colleagues, 2019)."], "quench_ps": 14.1, "partly_crystallised": false, "density_g_cm3": 6.985, "optical_permittivity_zz": 4.025, "gap_ev": {"r2scan": 3.935, "hse06": 5.003, "dielectric_dependent_pbe0": 5.756, "dielectric_dependent_pbe0_with_vibrations": 5.676}, "cations": {"Mg": {"anions_around": 5.167, "median_bond_angstrom": 2.054}, "Ta": {"anions_around": 5.917, "median_bond_angstrom": 1.975}}, "largest_force_left_ev_angstrom": 0.066, "structure_from_learned_potential": {"lattice_angstrom": [[11.102, 0.0, 0.0], [0.0, 11.102, 0.0], [0.0, 0.0, 11.102]], "sites_fractional": [["O", 0.922, 0.1284, 0.5413], ["Ta", 0.3732, 0.3653, 0.8773], ["O", 0.8673, 0.5546, 0.0681], ["O", 0.5801, 0.0569, 0.339], ["Ta", 0.8127, 0.0159, 0.6437], ["O", 0.4388, 0.6546, 0.3852], ["O", 0.099, 0.6209, 0.9129], ["Ta", 0.2491, 0.5644, 0.6292], ["O", 0.6733, 0.0322, 0.9214], ["O", 0.0854, 0.8533, 0.9883], ["O", 0.5352, 0.2752, 0.2531], ["O", 0.2245, 0.6276, 0.2859], ["O", 0.721, 0.2351, 0.439], ["O", 0.0326, 0.4806, 0.4251], ["Ta", 0.4998, 0.7164, 0.7103], ["Ta", 0.7153, 0.8416, 0.9441], ["O", 0.2497, 0.0617, 0.6637], ["O", 0.8901, 0.5575, 0.7485], ["Ta", 0.2075, 0.7589, 0.889], ["O", 0.1299, 0.1582, 0.4375], ["O", 0.9081, 0.1154, 0.8607], ["O", 0.4584, 0.8511, 0.6106], ["Ta", 0.0321, 0.8201, 0.5911], ["Ta", 0.809, 0.1285, 0.0123], ["Ta", 0.2878, 0.0688, 0.8251], ["O", 0.3162, 0.699, 0.9963], ["O", 0.445, 0.7521, 0.1602], ["O", 0.265, 0.4778, 0.4811], ["O", 0.1113, 0.93, 0.4957], ["O", 0.3011, 0.7044, 0.7482], ["O", 0.8205, 0.9161, 0.7867], ["O", 0.8794, 0.9529, 0.0167], ["Ta", 0.3369, 0.7658, 0.2842], ["Mg", 0.7151, 0.5776, 0.174], ["O", 0.1564, 0.6991, 0.5635], ["Ta", 0.1752, 0.4775, 0.3313], ["O", 0.9739, 0.4082, 0.9428], ["O", 0.6281, 0.6681, 0.6006], ["Ta", 0.6102, 0.1737, 0.835], ["O", 0.4558, 0.0937, 0.8238], ["O", 0.0721, 0.4468, 0.1888], ["O", 0.8415, 0.8263, 0.2595], ["O", 0.4942, 0.611, 0.8563], ["O", 0.4373, 0.2625, 0.0276], ["Ta", 0.7146, 0.9446, 0.2553], ["O", 0.1007, 0.4851, 0.661], ["O", 0.8519, 0.7358, 0.9244], ["O", 0.8247, 0.4298, 0.5436], ["Ta", 0.5559, 0.5706, 0.4686], ["Ta", 0.4773, 0.6319, 0.0255], ["Ta", 0.9285, 0.3917, 0.1247], ["O", 0.3715, 0.9074, 0.3834], ["O", 0.9276, 0.6817, 0.5247], ["O", 0.7424, 0.0957, 0.1606], ["O", 0.6913, 0.6002, 0.3677], ["Mg", 0.041, 0.2449, 0.8777], ["Ta", 0.4376, 0.3677, 0.1546], ["O", 0.9396, 0.2787, 0.2949], ["Ta", 0.9616, 0.1287, 0.3593], ["O", 0.7847, 0.4168, 0.2136], ["Ta", 0.5648, 0.2261, 0.415], ["Mg", 0.1963, 0.9869, 0.3513], ["O", 0.5395, 0.5121, 0.1474], ["O", 0.6411, 0.6849, 0.0245], ["Ta", 0.9873, 0.9494, 0.8723], ["Mg", 0.7853, 0.7541, 0.4307], ["O", 0.431, 0.5811, 0.611], ["Mg", 0.0181, 0.8812, 0.1606], ["Ta", 0.9382, 0.5799, 0.9081], ["Ta", 0.0943, 0.1211, 0.6023], ["O", 0.0478, 0.0331, 0.2516], ["O", 0.1985, 0.85, 0.2334], ["O", 0.2982, 0.9099, 0.8759], ["O", 0.3699, 0.4765, 0.0121], ["Ta", 0.5212, 0.9555, 0.4809], ["O", 0.6636, 0.9716, 0.5807], ["O", 0.6299, 0.8486, 0.3835], ["Ta", 0.9507, 0.5228, 0.5833], ["O", 0.7106, 0.1555, 0.7056], ["O", 0.6001, 0.8124, 0.8217], ["O", 0.6597, 0.8875, 0.1023], ["O", 0.0647, 0.8076, 0.7656], ["Mg", 0.8116, 0.3755, 0.3808], ["O", 0.1198, 0.0641, 0.8889], ["O", 0.869, 0.882, 0.5437], ["O", 0.2568, 0.2407, 0.877], ["O", 0.5375, 0.4011, 0.4594], ["O", 0.0036, 0.9922, 0.6886], ["O", 0.8253, 0.034, 0.3577], ["O", 0.2992, 0.4592, 0.7644], ["O", 0.942, 0.2266, 0.0656], ["O", 0.2973, 0.374, 0.2488], ["O", 0.7068, 0.2561, 0.9522], ["O", 0.0764, 0.246, 0.7009], ["O", 0.5178, 0.3235, 0.8024], ["O", 0.476, 0.1211, 0.5237]]}, "structure_after_r2scan": {"lattice_angstrom": [[10.662, 0.011, 0.481], [0.011, 11.226, -0.126], [0.481, -0.126, 11.035]], "sites_fractional": [["O", 0.9286, 0.1271, 0.5389], ["Ta", 0.362, 0.3807, 0.866], ["O", 0.8624, 0.5527, 0.0642], ["O", 0.5834, 0.054, 0.3397], ["Ta", 0.8103, 0.0224, 0.6495], ["O", 0.4419, 0.6405, 0.4063], ["O", 0.0958, 0.6301, 0.9087], ["Ta", 0.2498, 0.571, 0.6207], ["O", 0.6548, 0.0541, 0.9359], ["O", 0.0794, 0.8604, 0.9908], ["O", 0.5341, 0.2602, 0.241], ["O", 0.2196, 0.5992, 0.3057], ["O", 0.7282, 0.2362, 0.4384], ["O", 0.007, 0.4391, 0.45], ["Ta", 0.5019, 0.7192, 0.7129], ["Ta", 0.7088, 0.8401, 0.9476], ["O", 0.2568, 0.0609, 0.6556], ["O", 0.8493, 0.5318, 0.7599], ["Ta", 0.2088, 0.7648, 0.8933], ["O", 0.1477, 0.1621, 0.426], ["O", 0.9056, 0.1161, 0.8575], ["O", 0.458, 0.8527, 0.6178], ["Ta", 0.0445, 0.8267, 0.5867], ["Ta", 0.7978, 0.1357, 0.0126], ["Ta", 0.2905, 0.0702, 0.8163], ["O", 0.3181, 0.7109, 0.9984], ["O", 0.4357, 0.7199, 0.1798], ["O", 0.2533, 0.4603, 0.4885], ["O", 0.1208, 0.9397, 0.4882], ["O", 0.3047, 0.7034, 0.7457], ["O", 0.8111, 0.9192, 0.7887], ["O", 0.8577, 0.9547, 0.0065], ["Ta", 0.3315, 0.7415, 0.3177], ["Mg", 0.7074, 0.5748, 0.177], ["O", 0.1873, 0.7132, 0.5396], ["Ta", 0.1666, 0.4503, 0.3397], ["O", 0.9891, 0.412, 0.9361], ["O", 0.6417, 0.6841, 0.5946], ["Ta", 0.6024, 0.1963, 0.8501], ["O", 0.4618, 0.1012, 0.8092], ["O", 0.0666, 0.4552, 0.1956], ["O", 0.8588, 0.8278, 0.2431], ["O", 0.4926, 0.6003, 0.8538], ["O", 0.4534, 0.2593, 0.0036], ["Ta", 0.7264, 0.941, 0.2536], ["O", 0.0786, 0.5367, 0.668], ["O", 0.8518, 0.7352, 0.9155], ["O", 0.7649, 0.48, 0.5271], ["Ta", 0.5766, 0.5581, 0.4745], ["Ta", 0.4712, 0.6215, 0.0251], ["Ta", 0.9331, 0.3919, 0.1197], ["O", 0.3761, 0.8993, 0.3904], ["O", 0.9361, 0.679, 0.533], ["O", 0.7507, 0.0962, 0.1706], ["O", 0.6937, 0.619, 0.3535], ["Mg", 0.046, 0.2446, 0.8753], ["Ta", 0.4442, 0.3526, 0.1439], ["O", 0.9532, 0.2696, 0.2839], ["Ta", 0.976, 0.1247, 0.3517], ["O", 0.7855, 0.4146, 0.2217], ["Ta", 0.5687, 0.2226, 0.4072], ["Mg", 0.2172, 0.9826, 0.3377], ["O", 0.5427, 0.4957, 0.1344], ["O", 0.637, 0.6825, 0.0222], ["Ta", 0.9847, 0.9517, 0.8701], ["Mg", 0.777, 0.7572, 0.4521], ["O", 0.4456, 0.5717, 0.6196], ["Mg", 0.0367, 0.8664, 0.1756], ["Ta", 0.9333, 0.5741, 0.9017], ["Ta", 0.1047, 0.1254, 0.5931], ["O", 0.0752, 0.0306, 0.2399], ["O", 0.1947, 0.8234, 0.2562], ["O", 0.3033, 0.9131, 0.8634], ["O", 0.3559, 0.4699, 0.0192], ["Ta", 0.5155, 0.9603, 0.489], ["O", 0.6614, 0.9865, 0.5851], ["O", 0.6373, 0.8554, 0.3915], ["Ta", 0.9171, 0.5263, 0.5915], ["O", 0.7191, 0.1671, 0.7184], ["O", 0.5866, 0.8129, 0.8322], ["O", 0.6485, 0.8866, 0.1103], ["O", 0.071, 0.8144, 0.7606], ["Mg", 0.8287, 0.3748, 0.3863], ["O", 0.1176, 0.067, 0.8933], ["O", 0.8769, 0.8804, 0.5475], ["O", 0.2552, 0.2461, 0.8715], ["O", 0.5374, 0.3966, 0.4417], ["O", 0.0088, 0.9959, 0.6857], ["O", 0.8379, 0.0273, 0.3581], ["O", 0.2779, 0.4635, 0.7586], ["O", 0.9453, 0.2305, 0.0545], ["O", 0.29, 0.3521, 0.2465], ["O", 0.7085, 0.2737, 0.9642], ["O", 0.0815, 0.2526, 0.6926], ["O", 0.5172, 0.339, 0.7874], ["O", 0.4697, 0.1289, 0.5246]]}, "run_times": ["r²SCAN and HSE06 on the channel's crystal in our DFT code (4 atoms): 11 s on 16 vCPUs (Intel Xeon).", "melt, quench and vibrations of the glass with PET-MAD, 6 runs (96 atoms): 1,979 to 2,067 s each on 4 vCPUs (AMD EPYC).", "r²SCAN relaxation of the glass in our DFT code, 6 runs (96 atoms): 147 to 316 s each on 16 vCPUs (AMD EPYC).", "levels of the glass in our DFT code, once with HSE06 and twice with dielectric-dependent PBE0, 6 runs (96 atoms): 260 to 437 s each on 16 vCPUs (AMD EPYC, Intel Xeon).", "melt and quench of the insulator on the channel with PET-MAD, 10 runs (289 atoms): 551 to 1,463 s each on 16 vCPUs (AMD EPYC, Intel Xeon).", "r²SCAN relaxation of the stack in our DFT code, 10 runs (379 atoms): 407 to 1,831 s each on 16 vCPUs (Intel Xeon)."]}